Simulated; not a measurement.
{"formula": "GePSe", "space_group": "Pnna", "property": "spin–orbit splittings at the band edges", "method": {"name": "r²SCAN with spin–orbit coupling", "program": "dft", "known_error": "In our tests on 11 semiconductors with no atom heavier than tellurium, r²SCAN's split-off energies were typically 5% under the measured ones (in Carrier and Wei, arXiv:cond-mat/0403409), while its gaps are usually too narrow, and its spin splittings have had only one test against measurement (Sakano et al., arXiv:1205.3005)."}, "notes": ["The bands, and so the gap, were made self-consistent with spin–orbit coupling, with no atom moved.", "The crystal has an inversion, which with time reversal keeps every level twofold, so no band's spins are split.", "Coordinates of k are in the reciprocal axes of the conventional cell.", "The remaining notes are on the crystal's structure and ground state.", "The gap in r²SCAN+rVV10 is typically 20 to 30% too narrow, by our tests."], "structure": {"cell": {"a": 4.96, "b": 9.888, "c": 11.934}, "sites": [["Ge", "4c", 0.25, 0, 0.229], ["Ge", "4d", 0.7133, 0.25, 0.25], ["P", "8e", 0.0863, 0.5764, 0.856], ["Se", "8e", 0.0733, 0.6644, 0.393]], "relaxed_in": "r²SCAN+rVV10", "starting_structure": "a guess, made by putting other elements into another crystal's structure, and relaxing or resizing it with learned potentials"}, "values": {"r²SCAN_gap_without_the_coupling_eV": 1.7, "r²SCAN_gap_with_the_coupling_eV": 1.7, "valence_top_at": "near k = (0.29, 0, 0)", "conduction_bottom_at": "Γ", "valence_spin_splitting_meV": 0, "valence_spin_splitting_coefficient_α_eV_Å": 0, "conduction_spin_splitting_meV": 0, "conduction_spin_splitting_coefficient_α_eV_Å": 0}, "ground_state": {"method": "r²SCAN+rVV10", "program": "dft", "energy_above_hull_meV_per_atom": 0, "magnetic_order": "none"}, "notes_on_the_results": {"notes": ["Without the coupling, neither edge is a threefold level that lies clear of the other bands, so no split-off energy is given."]}, "run_times": {"this_property": ["r²SCAN single point (24 atoms, 16 k-points): 16 s on 4 vCPUs (AMD EPYC).", "r²SCAN single point (24 atoms, 72 k-points): 13 s on 16 vCPUs (AMD EPYC).", "r²SCAN single point with band energies (24 atoms, 16 k-points, bands at 59 k-points): 24 s on 16 vCPUs (AMD EPYC).", "r²SCAN single point with band energies, 2 runs (24 atoms, 16 k-points): 19 s (bands at 7 k-points) and 22 s (bands at 12 k-points) on 4 vCPUs (AMD EPYC).", "r²SCAN+SOC single point with band energies (24 atoms, 16 k-points, with a search for the band edges over many further k-points): 32 s on 16 vCPUs (AMD EPYC).", "Together these used 22 vCPU-minutes."]}}